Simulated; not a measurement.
{"formula": "La4Cu3O4Se4", "space_group": "I-42m", "property": "electric field gradients and quadrupole couplings", "method": {"name": "r²SCAN", "program": "dft", "known_error": "In our tests on 74 crystals, 83 quadrupole couplings of various elements lay typically 10% from the measured ones, and within 25% four times in five, though small ones can be far off."}, "notes": ["The gradients are for atoms at rest. Vzz is the tensor's principal value of largest size. A coupling is the size of eQVzz/h, for the isotope's tabulated quadrupole moment Q (Stone, IAEA, INDC(NDS)-0833, 2021). A site's number counts its element's sites in the structure's order.", "The remaining notes are on the crystal's structure and ground state.", "r²SCAN binds monovalent Cu in oxides too weakly against divalent Cu and the metal, by about 0.1 eV for each Cu atom in our test against measurement. So it makes Cu₂O unstable against CuO and Cu, though the real one is stable."], "caution": "Some of these results are doubtful; see the notes after them.", "values": {"sites": {"La": {"Vzz_1e21_V_per_m2": 8.12, "asymmetry": 0.18, "isotope": "139La", "quadrupole_coupling_size_MHz": 40.5, "highest_NQR_line_MHz": 8.64}, "Cu1": {"Vzz_1e21_V_per_m2": 1.08, "asymmetry": 0.0, "Vzz_axis": "along c", "isotope": "63Cu", "quadrupole_coupling_size_MHz": 5.74, "highest_NQR_line_MHz": 2.87}, "Cu2": {"Vzz_1e21_V_per_m2": 2.43, "asymmetry": 0.26, "Vzz_axis": "along c", "isotope": "63Cu", "quadrupole_coupling_size_MHz": 12.9, "highest_NQR_line_MHz": 6.53}, "O1": {"Vzz_1e21_V_per_m2": 0.82, "asymmetry": 0.0, "isotope": "17O", "quadrupole_coupling_size_MHz": 0.505, "highest_NQR_line_MHz": 0.151}, "O2": {"Vzz_1e21_V_per_m2": 0.64, "asymmetry": 0.21, "isotope": "17O", "quadrupole_coupling_size_MHz": 0.395, "highest_NQR_line_MHz": 0.117}, "Se": {"Vzz_1e21_V_per_m2": -11.4, "asymmetry": 0.48}}}, "structure": {"cell": {"a": 5.744, "c": 17.384}, "sites": [["La", "8i", 0.2481, 0.2481, 0.1791], ["Cu", "2a", 0, 0, 0], ["Cu", "4c", 0, 0.5, 0], ["O", "4d", 0, 0.5, 0.25], ["O", "4e", 0, 0, 0.2513], ["Se", "8i", 0.2503, 0.2503, 0.4198]], "relaxed_in": "r²SCAN", "starting_structure": "a calculated one, made by putting other elements into a structure from the Materials Project or the Crystallography Open Database and relaxing it with the learned potential PET-OMat"}, "ground_state": {"method": "r²SCAN", "program": "dft", "energy_above_hull_meV_per_atom": 1, "magnetic_order": "none"}, "notes_on_the_results": {"notes": ["At Cu1, a coarser mesh of k-points changes the gradient by 5%.", "By Löwdin's projections, Cu1's d orbitals hold 9.77 electrons, and dxy + dx²−y² − (dxz + dyz)/2 − dz² is +0.03, with z along the axis of Vzz; Cu2's d orbitals hold 9.75 electrons, and dxy + dx²−y² − (dxz + dyz)/2 − dz² is +0.04, with z along the axis of Vzz. These counts move charge from anions to cations, so they compare only between sites with like neighbours, and to about 0.03 electron. A positive imbalance makes Vzz more positive, but uneven p orbitals, which aren't counted, often outweigh it.", "At La, O1, O2 and Se, a coarser mesh of k-points may change the gradient by up to a quarter, or by 0.04 × 10²¹ V/m² where it is small."]}, "run_times": {"this_property": ["r²SCAN single point with electric field gradients (15 atoms, 800 k-points): 17 s on 16 vCPUs (AMD EPYC).", "r²SCAN single point with electric field gradients (15 atoms, 288 k-points): 47 s on 4 vCPUs (AMD EPYC).", "r²SCAN single point (15 atoms, 288 k-points): 60 s on 4 vCPUs (AMD EPYC).", "Together these used 12 vCPU-minutes."]}}